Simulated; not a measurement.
{"formula": "La3PuO4Cl4", "space_group": "Pmm2", "property": "band gap", "method": {"name": "HSE06, without phonons or spin–orbit coupling", "program": "dft", "known_error": "We have no test on such magnets, and in our tests on four magnetic dioxides of actinides HSE06 missed the measured gap by 0.3 eV on average."}, "notes": ["The least direct gap is taken within one spin.", "Spin–orbit coupling, which is left out, splits a partly filled f shell, and may change this gap markedly.", "Coordinates of k are in the reciprocal axes of the conventional cell.", "The remaining notes are on the crystal's structure and ground state.", "A partly filled 5f shell has several states in r²SCAN, and a calculation can end in one that is up to 0.1 eV per atom above the lowest, with another gap and another ranking of the magnetic orders.", "r²SCAN puts the filled 5f levels of plutonium too high and the empty ones too low, so the real gap may be much wider than r²SCAN's, as it was by 1.5 to 2 eV in our tests of three dioxides.", "r²SCAN can choose the wrong magnetic order, or give one to a crystal that really has none."], "caution": "Some of these results are doubtful; see the notes after them.", "values": {"band_gap_eV": 3.21, "gap_type": "indirect", "valence_top_at": "zone-boundary point k = (0.5, 0, 0.5)", "conduction_bottom_at": "Γ", "least_direct_gap_eV": 3.27, "least_direct_gap_at": "Γ", "band_gap_with_spin_orbit_eV": null}, "structure": {"cell": {"a": 4.1, "b": 8.184, "c": 6.915}, "sites": [["La", "1a", 0, 0, 0], ["La", "2h", 0.5, 0.2504, 0.3539], ["Pu", "1b", 0, 0.5, 0.0093], ["O", "1c", 0.5, 0, 0.1774], ["O", "1d", 0.5, 0.5, 0.1773], ["O", "2g", 0, 0.2532, 0.1757], ["Cl", "1a", 0, 0, 0.5452], ["Cl", "1b", 0, 0.5, 0.5498], ["Cl", "2h", 0.5, 0.253, 0.8106]], "relaxed_in": "r²SCAN", "starting_structure": "a calculated one, made by putting other elements into a structure from the Materials Project or the Crystallography Open Database and relaxing it with the learned potential PET-OMat"}, "ground_state": {"method": "r²SCAN", "program": "dft", "energy_above_hull_meV_per_atom": 4, "band_gap_eV": 0.82, "band_gap_with_spin_orbit_eV": 0.68, "magnetic_order": "ferromagnetic", "kind_of_order_is_decided_in_this_method": false}, "notes_on_the_results": {"notes": ["Both edges belong to the majority spin.", "HSE06's state is the lower of two that were found with the d or f orbitals filled differently, by 1 meV per atom.", "HSE06 with spin–orbit coupling isn't set up here for magnets. The change that the coupling makes in r²SCAN would leave a gap of 3.08 eV, but what it does to this partly filled shell there needn't hold in HSE06.", "The remaining notes are on the crystal's structure and ground state.", "The ground state's moments on plutonium are the spins alone, without the orbital moments that spin–orbit coupling brings. The real moments on plutonium, and their order, may be quite different, or they may vanish.", "The magnetic order is undecided, since the lowest states are too close to rank with confidence.", "A run with spin–orbit coupling can settle in several states, so it was started both afresh and from the saved density of a run without the coupling. The start from the density gives the values with the coupling, since it ended 160 meV per Pu atom below the fresh start, which had no gap, or one under 0.05 eV. These starts can't rule out a still lower state. Each run that read the density was on the DFT code, and its time includes a repeat of the run that saved it."]}, "run_times": {"this_property": ["HSE06 single point with band energies, 2 runs (12 atoms, 45 k-points, bands at 8 k-points, spin-polarised): 8.4 to 17 min each on 16 vCPUs (Intel Xeon).", "PBEsol+U single point, 2 runs (12 atoms, 18 k-points, spin-polarised): 21 to 24 s each on 4 vCPUs (Intel Xeon).", "PBEsol+U search for the lowest filling of the orbitals (12 atoms, 18 k-points, spin-polarised, light settings): 1.7 min on 4 vCPUs (Intel Xeon).", "Together these used 6.9 vCPU-hours."]}}